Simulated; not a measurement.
{"molecule": "ZnMeBr", "what": "The cross section and rate for the ionisation of bromo(methyl)zinc by electrons, with its polarisability, in the gas", "formula": "CH3BrZn", "ligands": {"Me": "methyl"}, "about": "Each species is calculated as one molecule in vacuum, in its lowest form found. Molecules are chosen to fill series, and some have never been made.", "series": ["The ions of MMeBr, in the gas", "The ions of ZnBrX, in the gas", "The ions of ZnMeX, in the gas", "The ions of ZnMe₂₋ₙBrₙ, in the gas"], "method": {"structure": "The lowest form found of the neutral, a singlet, from starts that the learned potential OrbMol-v2 proposed. It was relaxed in ωB97X-D3(BJ), in PySCF.", "cross_section": "The binary-encounter-Bethe (BEB) model of Kim and Rudd (Phys. Rev. A 50, 3954), a formula with no fitted constant, on the binding and kinetic energies of Hartree–Fock orbitals from PySCF 2.15.1. Those are in def2-TZVP. The level with the largest share (94%) of the orbital that ωB97X-D3(BJ)'s ion lacks is moved to ωB97M-V's vertical ionisation energy, as is any that lies above that, and the others keep Hartree–Fock's energies, which are often too deep. The rates depend strongly on those levels, so they're rougher than the peak. It's the total over all the ions that a collision gives, but leaves out excitation followed by autoionisation. Orbitals of like energies are listed together. Atoms beyond Ne have that basis uncontracted, and SBKJC core potentials, after Huo and Kim (Chem. Phys. Lett. 319, 576). Ionisation from those cores is left out.", "on_G₀W₀'s_levels": "The same sum, on ωB97X-D3(BJ)'s orbitals in that basis, with their binding energies from PySCF's G₀W₀ (density-fitted, by analytic continuation), and with no level moved. Each estimates a band of the photoelectron spectrum, without spin–orbit coupling, though beyond about 20 eV a real band often breaks up into satellites. Levels that DFT puts deeper than 40 eV only keep DFT's energies, and are marked so. A level's make-up is Löwdin's, in the free atoms' orbitals.", "dipole_and_polarisability": "ωB97M-V without its VV10 term, in PySCF, with all electrons in x2c-TZVPPall and diffuse functions. The polarisability is the electronic part alone, from the dipole in small static fields."}, "checks_against_measurements": ["On 13 measured peak cross sections of main-group molecules (etchants, CO2 and halides of Si, Ga, Ge and Sn), BEB on Hartree–Fock's levels is off by a mean of 1.54 Å² (20.6%), and it misses the limits that were set beforehand (20% in values, 50% in their differences, and 85% of those with the right sign). Its mean signed error is -9.8%, and its largest is 3.71 Å². Its differences between related molecules are 38% off, and 10 of the 11 that are clearly not zero have the right sign. On those 13, BEB on G₀W₀'s levels is off by 22.7%, and misses the limits too. On 7 more (alcohols, oxides of nitrogen and C2H2), which are too few to judge, the two are off by 12.5% and 20.6%, or 16.1% and 19.5% with a rough value for SiMe4.", "The rates, and the cross sections away from the peak, aren't checked.", "On 240 measured photoelectron bands up to 20 eV, of 50 small closed-shell molecules with no metal (matched in order), G₀W₀ is off by a mean of 0.24 eV (1.6%) and at most 1.0 eV, which passes the limit of 3% that was set beforehand. On 58 measured first bands of closed shells, many with heavy atoms, G₀W₀ is off by a mean of 0.15 eV (1.3%) and at most 0.5 eV, which passes the limit of 3% that was set beforehand. Radicals' aren't checked.", "On 16 measured polarisabilities (of hydrides, halides, three metallocenes and OsO4), ωB97M-V is off by a mean of 0.31 Å³ (3.6%), which passes the limit of 6% that was set beforehand, as do its trends. It had no case like this one, so this counts as unchecked."], "vertical_ionisation_energy_eV": {"ωB97M-V": 10.41, "PBE0-D3(BJ)": 10.28, "r²SCAN-D4": 10.18, "B2GP-PLYP-D3(BJ)": 10.42, "CCSD(T)": 10.49}, "Hartree–Fock_orbitals_[binding_eV,kinetic_eV,electrons]": [[11.0, 19.7, 4, "moved to the ionisation energy"], [11.1, 27.2, 2], [12.9, 26.8, 2], [14.9, 28.5, 4], [21.9, 267.2, 2], [22.4, 300.3, 8], [25.3, 44.5, 2], [27.3, 21.6, 2], [107.0, 151.2, 6], [159.2, 79.2, 2], [305.1, 435.9, 2]], "BEB_cross_section_Å²": {"12 eV": 0.608, "15 eV": 2.02, "20 eV": 4.43, "30 eV": 7.38, "50 eV": 9.61, "70 eV": 9.95, "100 eV": 9.55, "200 eV": 7.6, "500 eV": 4.63, "1000 eV": 2.89}, "its_peak": {"eV": 68, "Å²": 9.95}, "BEB_rate_coefficient_for_Maxwellian_electrons_m³_per_s": {"kT = 2 eV": {"value": 3.2e-16, "with_the_methods'_highest_and_lowest_ionisation_energies": [3e-16, 3.5e-16]}, "kT = 3 eV": {"value": 2.6e-15, "with_the_methods'_highest_and_lowest_ionisation_energies": [2.5e-15, 2.8e-15]}, "kT = 5 eV": {"value": 1.6e-14, "with_the_methods'_highest_and_lowest_ionisation_energies": [1.6e-14, 1.7e-14]}, "kT = 10 eV": {"value": 7.6e-14, "with_the_methods'_highest_and_lowest_ionisation_energies": [7.6e-14, 7.9e-14]}}, "on_G₀W₀'s_levels": {"G₀W₀_levels_[binding_eV,kinetic_eV,electrons,make-up]": [[10.6, 22.6, 4, "98% Br 4p"], [10.8, 27.9, 2, "57% C 2p, 32% Br 4p"], [12.5, 37.8, 2, "50% Br 4p, 27% Zn 4s"], [14.2, 35.6, 4, "57% C 2p, 37% H 1s"], [17.6, 283.0, 6, "93% Zn 3d"], [17.8, 305.2, 4, "100% Zn 3d"], [22.4, 38.0, 2, "53% C 2s, 40% H 1s"], [23.5, 16.7, 2, "92% Br 4s"], [91.2, 150.5, 6, "100% Zn 3p", "DFT's"], [138.5, 78.8, 2, "99% Zn 3s", "DFT's"], [279.4, 435.5, 2, "99% C 1s", "DFT's"]], "BEB_cross_section_Å²": {"12 eV": 0.557, "15 eV": 1.99, "20 eV": 4.38, "30 eV": 7.58, "50 eV": 10.0, "70 eV": 10.4, "100 eV": 10.1, "200 eV": 8.2, "500 eV": 5.07, "1000 eV": 3.19}, "its_peak": {"eV": 71, "Å²": 10.4}, "BEB_rate_coefficient_for_Maxwellian_electrons_m³_per_s": {"kT = 2 eV": 3e-16, "kT = 3 eV": 2.5e-15, "kT = 5 eV": 1.6e-14, "kT = 10 eV": 7.8e-14}, "agreement": "Its first level, at 10.56 eV, is within 1% of ωB97M-V's vertical ionisation energy without its spin–orbit shift. Its peak is 5% above that on Hartree–Fock's levels, and its rate at kT = 3 eV is 3% below theirs."}, "in_ωB97M-V": {"dipole_moment_D": 2.37, "mean_polarisability_Å³": 9.05}, "atoms_in_ωB97X-D3(BJ)_Å": "Zn 0.000 0.000 0.000; C 1.452 -0.557 1.143; H 1.294 -0.201 2.163; H 2.400 -0.154 0.780; H 1.526 -1.646 1.165; Br -1.682 0.635 -1.339", "run_times": ["ωB97X-D3(BJ) relaxations of a neutral species, with its vibrations, and its single points in four functionals and with spin–orbit coupling, and its ions at that structure, its Hartree–Fock orbitals and its dipole in small fields, in PySCF (6 atoms): 302 s on 4 vCPUs (AMD EPYC).", "ωB97X-D3(BJ) single points of a neutral and its cation, with the neutral's Hartree–Fock orbitals and G0W0 levels, in PySCF (6 atoms): 64 s on 4 vCPUs (AMD EPYC)."]}